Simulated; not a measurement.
{"series": "one dangling bond's passivants (at H175, a dangling bond on N, backed by two Ga and one Al) in a stack of SiO₂ on the polar faces of Al₀.₂₅Ga₀.₇₅N, by the passivant", "what_changes": "the passivant", "about": "These values are gathered from the members' own records, and the series may have further members that aren't given here. A pair of members is compared in the methods that have both. The methods disagree on it if two put it in opposite orders, each by more than any stated margin, and it's otherwise too close to tell if one is within that margin. Signs are counted likewise. A percentage is null where the mean size is within the margin. Agreement between methods doesn't show that they're right.", "quantities": [{"quantity": "the binding energy against the free atoms or radicals, in eV, with the Fermi level at mid-gap in Al₀.₂₅Ga₀.₇₅N", "methods_and_checks": ["Plane-wave PAW DFT, with waves that fade out about a cutoff of 510 eV and end at 561, the one k-point (¼, ¼, ¼) and 0.01 eV of Gaussian smearing. The meta-GGA r²SCAN and the screened hybrid HSE06 each relaxed all the atoms, at a fixed lattice. The learned potential PET-MAD proposed the forms. Each defect is in its lowest held charge, and a group such as OH is whole unless a note says otherwise. A layer's band edges are calculated apart, in the same functional on a k-mesh, and lined up by the potential at its inner atoms. They are the bulk material's, and lack a thin layer's confinement, though a monolayer's are those of the lone sheet. A crystal's have r²SCAN's shift from spin–orbit coupling, which nothing else has, and a glass's lie in the tails of its bands. Against 10 measured activation energies of H₂'s reaction with dangling bonds and of the H's loss, with zero-point terms, HSE06 was 0.35 eV off on average (16% of their size). That missed our marks, but beat predicting no change between like cases. The others' mean misses were: HISS 0.36 eV (17%), r²SCAN 0.39 eV (18%). At the Si and Ge of a channel, its barriers counted from H₂ in the gas were on average 0.33 eV too low (21%), and its energies to free an H atom 0.48 eV too high (18%). Some of the measured barriers count from H₂ dissolved in the oxide, which could move that first error by 0.1 eV (6%) either way. Those are all in Si, SiGe, SiC or SiO₂, and no other material's, passivant's or step's energy was checked. r²SCAN's anharmonic X–H stretches were on average 2.6% from 12 measured ones, some of them on free surfaces. That failed our check, as it did no better between like cases than predicting no change. Against 10 measured levels of dangling bonds at Si and SiC under SiO₂, HSE06 was 0.58 eV off on average (28% of the gap). That failed our check, as it did no better between like cases than predicting no change. On Si its +1/0 levels were on average 0.31 eV too low (28%), and its 0/−1 levels 0.13 eV too high (12%). On SiC those of a C adatom over a second-layer C, which may not be the measured centre, were 2.01 eV too high (62%). On the hollow site, which was tried afterwards, its +1/0 level was 0.43 eV too low (13%), and its 0/−1 level 0.92 eV too high (28%). Against 46 measured levels of main-group defects in bulk crystals, placed in the middle of such stacks' channels, HSE06 gave a value for 43, and was 0.13 eV off on average (7% of the gap). That missed our marks, but beat predicting no change between like cases. Against 24 measured levels of transition metals placed likewise, HSE06 was 0.18 eV off on average (13% of the gap). That passed our check. Against 9 measured levels in insulators, which are less surely assigned, HSE06 gave a value for 7, and was 0.54 eV off on average (8% of the insulator's calculated gap), mostly too low. That missed our marks, but beat predicting no change between like cases. Against 36 measured valence offsets at insulators, HSE06 was 0.73 eV off on average (36% of their size), mostly too low. That missed our marks, but beat predicting no change between like cases. HSE06's isotropic hyperfine couplings were a median of 22% from 9 measured ones. That missed our marks, but beat predicting no change between like cases. For SiO₂ on the polar faces of Al₀.₂₅Ga₀.₇₅N, the HSE06 barrier for holes from Al₀.₂₅Ga₀.₇₅N into amorphous SiO₂, at its (0001) face, is 2.27 eV (70%) under one laboratory's measurement."], "members": [{"member": "F", "note": "At mid-gap HSE06 has the charge −1 when bare, and 0 with the passivant. The stack was built round an H atom at this site, so a larger passivant may have less room than one that was there as the insulator grew. In HSE06's charge −1 the passivant has left the defect's own atoms, and bonds to Ga18 and Si209. In HSE06's charge −2 the passivant has left the defect's own atoms, and bonds to Ga18 and Si209. With the passivant: In HSE06's charge −1 and −2 every held start rebonded, so that the defect left the site at which it was made, or spread into the glass. A level to a charge that stayed includes that rearrangement, which needn't be undone when the carrier returns.", "HSE06": 2.03, "HISS": 1.95, "r²SCAN": 2.14}, {"member": "H", "note": "At mid-gap HSE06 has the charge −1 when bare, and 0 with the passivant.", "HSE06": 4.85, "HISS": 4.9, "r²SCAN": 4.69}], "agreement": {"margin": 0.05, "all methods": {"on_each_member's_sign": {"agree": 2, "disagree": 0}, "on_each_pair's_order": {"agree": 1, "disagree": 0}}, "HISS against HSE06": {"on_each_member's_sign": {"agree": 2, "disagree": 0}, "on_each_pair's_order": {"agree": 1, "disagree": 0}, "mean_difference": -0.015, "mean_absolute_difference_as_percent_of_the_mean_size": 1.9, "mean_absolute_difference_in_changes_between_members_as_percent_of_their_mean_size": 4.6}, "r²SCAN against HSE06": {"on_each_member's_sign": {"agree": 2, "disagree": 0}, "on_each_pair's_order": {"agree": 1, "disagree": 0}, "mean_difference": -0.025, "mean_absolute_difference_as_percent_of_the_mean_size": 3.9, "mean_absolute_difference_in_changes_between_members_as_percent_of_their_mean_size": 9.6}}}, {"quantity": "the energy that passivation takes up, in eV, with atoms exchanged with their elements and the Fermi level at mid-gap in Al₀.₂₅Ga₀.₇₅N", "methods_and_checks": ["Plane-wave PAW DFT, with waves that fade out about a cutoff of 510 eV and end at 561, the one k-point (¼, ¼, ¼) and 0.01 eV of Gaussian smearing. The meta-GGA r²SCAN and the screened hybrid HSE06 each relaxed all the atoms, at a fixed lattice. The learned potential PET-MAD proposed the forms. Each defect is in its lowest held charge, and a group such as OH is whole unless a note says otherwise. A layer's band edges are calculated apart, in the same functional on a k-mesh, and lined up by the potential at its inner atoms. They are the bulk material's, and lack a thin layer's confinement, though a monolayer's are those of the lone sheet. A crystal's have r²SCAN's shift from spin–orbit coupling, which nothing else has, and a glass's lie in the tails of its bands. Against 10 measured activation energies of H₂'s reaction with dangling bonds and of the H's loss, with zero-point terms, HSE06 was 0.35 eV off on average (16% of their size). That missed our marks, but beat predicting no change between like cases. The others' mean misses were: HISS 0.36 eV (17%), r²SCAN 0.39 eV (18%). At the Si and Ge of a channel, its barriers counted from H₂ in the gas were on average 0.33 eV too low (21%), and its energies to free an H atom 0.48 eV too high (18%). Some of the measured barriers count from H₂ dissolved in the oxide, which could move that first error by 0.1 eV (6%) either way. Those are all in Si, SiGe, SiC or SiO₂, and no other material's, passivant's or step's energy was checked. r²SCAN's anharmonic X–H stretches were on average 2.6% from 12 measured ones, some of them on free surfaces. That failed our check, as it did no better between like cases than predicting no change. Against 10 measured levels of dangling bonds at Si and SiC under SiO₂, HSE06 was 0.58 eV off on average (28% of the gap). That failed our check, as it did no better between like cases than predicting no change. On Si its +1/0 levels were on average 0.31 eV too low (28%), and its 0/−1 levels 0.13 eV too high (12%). On SiC those of a C adatom over a second-layer C, which may not be the measured centre, were 2.01 eV too high (62%). On the hollow site, which was tried afterwards, its +1/0 level was 0.43 eV too low (13%), and its 0/−1 level 0.92 eV too high (28%). Against 46 measured levels of main-group defects in bulk crystals, placed in the middle of such stacks' channels, HSE06 gave a value for 43, and was 0.13 eV off on average (7% of the gap). That missed our marks, but beat predicting no change between like cases. Against 24 measured levels of transition metals placed likewise, HSE06 was 0.18 eV off on average (13% of the gap). That passed our check. Against 9 measured levels in insulators, which are less surely assigned, HSE06 gave a value for 7, and was 0.54 eV off on average (8% of the insulator's calculated gap), mostly too low. That missed our marks, but beat predicting no change between like cases. Against 36 measured valence offsets at insulators, HSE06 was 0.73 eV off on average (36% of their size), mostly too low. That missed our marks, but beat predicting no change between like cases. HSE06's isotropic hyperfine couplings were a median of 22% from 9 measured ones. That missed our marks, but beat predicting no change between like cases. For SiO₂ on the polar faces of Al₀.₂₅Ga₀.₇₅N, the HSE06 barrier for holes from Al₀.₂₅Ga₀.₇₅N into amorphous SiO₂, at its (0001) face, is 2.27 eV (70%) under one laboratory's measurement."], "members": [{"member": "F", "note": "At mid-gap HSE06 has the charge −1 when bare, and 0 with the passivant. The stack was built round an H atom at this site, so a larger passivant may have less room than one that was there as the insulator grew. In HSE06's charge −1 the passivant has left the defect's own atoms, and bonds to Ga18 and Si209. In HSE06's charge −2 the passivant has left the defect's own atoms, and bonds to Ga18 and Si209. With the passivant: In HSE06's charge −1 and −2 every held start rebonded, so that the defect left the site at which it was made, or spread into the glass. A level to a charge that stayed includes that rearrangement, which needn't be undone when the carrier returns.", "HSE06": -1.26, "HISS": -1.3, "r²SCAN": -1.28}, {"member": "H", "note": "At mid-gap HSE06 has the charge −1 when bare, and 0 with the passivant.", "HSE06": -2.59, "HISS": -2.63, "r²SCAN": -2.36}, {"member": "O in place of the N", "note": "At mid-gap HSE06 has the charge −1 when bare, and 0 with the passivant.", "HSE06": -4.48, "HISS": -4.56, "r²SCAN": -4.3}, {"member": "S in place of the N", "note": "At mid-gap HSE06 has the charge −1 when bare, and 0 with the passivant.", "HSE06": -1.51, "HISS": -1.54, "r²SCAN": -1.21}, {"member": "Se in place of the N", "note": "At mid-gap HSE06 has the charge −1 when bare, and 0 with the passivant. ", "HSE06": -0.74, "HISS": -0.74, "r²SCAN": -0.41}], "agreement": {"margin": 0.05, "all methods": {"on_each_member's_sign": {"agree": 5, "disagree": 0}, "on_each_pair's_order": {"agree": 9, "disagree": 1}}, "HISS against HSE06": {"on_each_member's_sign": {"agree": 5, "disagree": 0}, "on_each_pair's_order": {"agree": 10, "disagree": 0}, "mean_difference": -0.038, "mean_absolute_difference_as_percent_of_the_mean_size": 1.8, "mean_absolute_difference_in_changes_between_members_as_percent_of_their_mean_size": 1.9}, "r²SCAN against HSE06": {"on_each_member's_sign": {"agree": 5, "disagree": 0}, "on_each_pair's_order": {"agree": 9, "disagree": 1}, "mean_difference": 0.204, "mean_absolute_difference_as_percent_of_the_mean_size": 10.0, "mean_absolute_difference_in_changes_between_members_as_percent_of_their_mean_size": 9.3}}}]}